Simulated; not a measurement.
{"formula": "Ti0.233Ta0.767C", "space_group": "Fm-3m", "property": "random alloy", "of": {"alloy": "Ti1-xTaxC", "x": 0.767}, "method": {"name": "r²SCAN on a special quasirandom cell of 60 atoms, at 0 K and without the entropy of mixing", "program": "The DFT code, and icet 4.0 for the arrangement", "known_error": "We have no test on such alloys, and in our tests on six alloys of two metals, the mixing energy missed the measured or fitted one by 17 meV per atom on average, and by 48 in Cu–Au."}, "notes": ["Neither end member was found to have moments, and the cell was calculated without spin.", "The distances are means over each shared site's 6 nearest atoms.", "Our list of phases has no other structure of this formula, so none was compared."], "values": {"mixing_energy_meV_per_atom": -42.8, "interaction_parameter_eV_per_shared_site": -0.478, "formation_energy_eV_per_atom": -0.799, "density_g_per_cm3": 12.33, "volume_Å3_per_atom": 10.9, "volume_above_vegards_law_percent": 0.3, "mean_nearest_neighbour_distances_Å": {"Ti–C": 2.21, "Ta–C": 2.22}}, "structure": {"cell": {"a": 4.435}, "sites": [[{"Ti": 0.233, "Ta": 0.767}, "4a", 0, 0, 0], ["C", "4b", 0.5, 0.5, 0.5]], "relaxed_in": "r²SCAN", "starting_structure": "one between the relaxed TiC and TaC, both begun in the structure of TiC, which is a measured one from the Crystallography Open Database"}, "ground_state": {"method": "r²SCAN", "program": "dft", "energy_above_hull_meV_per_atom": 6}, "notes_on_the_results": {"notes": ["Among measured and predicted phases the hull is of TiTa4C5 (I4/m) and TiTa2C3 (Immm), and lies 49 meV per atom below the end members in this structure, from which the mixing energy is taken.", "The mixing energy takes the end members on the cell's own k-points, and would be −42.3 meV per atom with them on their usual meshes. In our tests on small cells of metals, the k-points left errors of up to 4 meV per atom in the mixing energy.", "The structure is the supercell's average, in TiC's symmetry, and the atoms lie up to 0.04 Å from its sites. A learned potential took the relaxation's first steps, and DFT finished it.", "The formation energy is relative to bcc Ta, ω-Ti (lower in r²SCAN than its usual form) and graphite."]}, "run_times": {"this_property": ["r²SCAN single point, 10 runs (2 atoms): from 1 s (14×14×14 k-mesh, light settings) to 11 s (4,500 k-points) on 4 vCPUs, summing to 42 s.", "r²SCAN single point (60 atoms, 150 k-points): 2.8 min on 16 vCPUs (AMD EPYC).", "r²SCAN relaxation, 4 runs (2 atoms): from 4 s (16×16×16 k-mesh, 4 steps) to 9 s (21×21×21 k-mesh, 4 steps) on 4 vCPUs, summing to 22 s.", "r²SCAN relaxation (60 atoms, 80 k-points, 5 steps): 13 min on 16 vCPUs (Intel Xeon).", "r²SCAN single point with band energies, 2 runs (2 atoms, bands at 298 k-points): 2 s (13×13×13 k-mesh) and 2 s (2,000 k-points) on 4 vCPUs.", "The learned potential PET-MAD, first guess at the structure, which DFT may not use (2 atoms): 9 s on 4 vCPUs (Intel Xeon).", "The learned potential PET-MAD, relaxations of the shaken end members, with the choice of their supercell (60 atoms): 31 s on 4 vCPUs (AMD EPYC).", "icet and the learned potential PET-MAD, search for a special quasirandom structure, and its relaxation to start DFT from (60 atoms): 29 s on 4 vCPUs (AMD EPYC).", "Together these used 4.4 vCPU-hours.", "Its runs, timed or not, include those on its pure end members."]}}